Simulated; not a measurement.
{"formula": "Sr3InO", "space_group": "C2/m", "property": "orbital make-up of the electronic states", "method": {"name": "r²SCAN+rVV10, with Löwdin's projections of the states", "program": "our DFT code", "known_error": "In our tests on 61 crystals, our DFT code and VASP agreed within 0.05 eV on a centre and 1 point on a share nine times in ten, but another choice of orbitals often changes a share by 10 to 60% of itself, and typically moves a centre by 0.1 eV, or by 0.3 for an early metal's d and 0.7 for a metal's p."}, "notes": ["Our DFT code projects the states on free atoms' orbitals, made orthogonal by Löwdin's method, and our own script averages over energy, so counts and shares are approximate.", "A shell's centre is the mean energy of the middle 80% of its filled states, over all its element's atoms, and its marks are the means around their 10% and 90% points. Its count includes its share of the bonds, so a formally empty shell has one too.", "What a shell has below the lowest energy that is counted, as in the 2s bands of N, O and F, is left out, so its count can be short.", "Energies are from the Fermi level, and states are counted down to −12 eV, or −17 for In 5s. A shell may have gaps between its marks, so its centre is a mean and needn't be a level. Weight in a distant band can pull a mark far out, and the centre too.", "Densities of states are of both spins, and are converged to about 5%, except beside narrow peaks and in dips. Those at the Fermi level are averaged over about 0.1 eV, so beside a steep edge they take in its tail.", "The rest of the states lies in shells that aren't named, such as most elements' outer s, or in no orbital, as between the atoms. Most metals' empty p shells aren't projected on, so their neighbours' counts and shares take in part of that weight.", "The empty d shell of Sr is projected on for the shares, and not for the counts.", "The d shell of Sr is wide enough to take in part of the neighbours' states, so its weight at the Fermi level can be too high.", "These states are calculated without spin–orbit coupling, which would split In 5p."], "structure": {"cell": {"a": 15.119, "b": 3.956, "c": 12.287, "beta": 112.55}, "sites": [["Sr", "4i", 0.0481, 0, 0.3909], ["Sr", "4i", 0.1123, 0, 0.965], ["Sr", "4i", 0.3028, 0, 0.314], ["In", "4i", 0.4153, 0, 0.8193], ["O", "4i", 0.1059, 0, 0.6007]], "relaxed_in": "r²SCAN+rVV10", "starting_structure": "a calculated one from the Alexandria database"}, "values": {"filled_shells": {"In 5s": {"electrons_per_atom": 1.7, "centre_eV": -5.11, "lower_mark_eV": -6.0, "upper_mark_eV": -2.6}, "In 5p": {"electrons_per_atom": 3.1, "centre_eV": -1.05, "lower_mark_eV": -2.4, "upper_mark_eV": -0.3}, "O 2p": {"electrons_per_atom": 5.4, "centre_eV": -3.7, "lower_mark_eV": -4.0, "upper_mark_eV": -3.4}}, "states_at_the_fermi_level_per_eV_per_atom": 0.44, "mean_states_per_eV_per_atom_in_ranges_from_the_fermi_level": {"−1.5 to 0 eV": 0.5, "−0.3 to 0 eV": 0.32, "0 to 0.3 eV": 0.64, "0 to 1.5 eV": 0.56}, "shares_at_the_fermi_level_percent": {"Sr 4d": 52, "In 5p": 28, "O 2p": 2, "In 5s": 1, "the rest": 18}, "states_at_the_fermi_level_per_eV_per_atom_of_its_element": {"Sr 4d": 0.38, "In 5s": 0.03, "In 5p": 0.62, "O 2p": 0.034}}, "ground_state": {"method": "r²SCAN+rVV10", "program": "our DFT code", "energy_above_hull_meV_per_atom": 151, "magnetic_order": "none"}, "notes_on_the_results": {"notes": ["Within 1.5 eV of the Fermi level the density of states, per eV and atom and averaged over about 0.1 eV, is highest (0.80) at −0.80 eV. It stays above half of that from −1.18 to −0.38 eV. Within 1.5 eV of the Fermi level it is lowest (0.27) at −0.25 eV.", "The remaining notes are on the crystal's structure and ground state.", "The crystal lies 151 meV per atom above another structure of this formula, one from OQMD in space group Pm-3m."]}, "run_times": {"this_property": ["Our DFT code, r²SCAN+rVV10 single point with density of states, 2 runs (10 atoms, 10×10×10 k-mesh, 18×18×18 k-mesh for the density of states): 4.4 to 7.6 min each on 16 vCPUs (Intel Xeon).", "Of these, the runs added for the analysis of the shells (methods run: r²SCAN+rVV10) used 70 vCPU-minutes.", "Of these, the runs added for the analysis of the Fermi level (methods run: r²SCAN+rVV10) used 2.0 vCPU-hours.", "A calculation may also rest on runs that weren't added for it."]}}